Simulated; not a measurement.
{"formula": "K2InI3", "space_group": "Immm", "property": "band gap", "method": {"name": "HSE06, without phonons or spin–orbit coupling, but for the values that name the coupling", "program": "dft", "known_error": "In our tests on 31 oxides and halides of Zn, Cd, Ga, In, Ge, Sn or Sb, HSE06's gap was nearly always narrower than the measured one, by 0.55 eV on average."}, "notes": ["HSE06's band edges were sought on its k-mesh, at points where the ground state's bands lie at or near their edges, and where its own levels pointed to a narrower gap. So a place that symmetry doesn't fix is usually taken from those bands, and is only rough.", "The change that spin–orbit coupling makes to the gap is from HSE06 made self-consistent with it.", "Coordinates of k are in the reciprocal axes of the conventional cell."], "structure": {"cell": {"a": 4.928, "b": 6.961, "c": 14.846}, "sites": [["K", "4i", 0, 0, 0.334], ["In", "2a", 0, 0, 0], ["I", "2d", 0.5, 0, 0.5], ["I", "4j", 0.5, 0, 0.1663]], "relaxed_in": "r²SCAN+rVV10", "starting_structure": "a calculated one from the Alexandria database"}, "values": {"band_gap_eV": 3.23, "gap_type": "indirect", "valence_top_at": "near k = (0.18, 0.5, 0.5)", "conduction_bottom_at": "zone-boundary point k = (0.5, 0.5, 0)", "least_direct_gap_eV": 3.28, "least_direct_gap_at": "zone-boundary point k = (0, 0.5, 0.5)", "band_gap_with_spin_orbit_eV": 3.14, "least_direct_gap_with_spin_orbit_eV": 3.18}, "ground_state": {"method": "r²SCAN+rVV10", "program": "dft", "energy_above_hull_meV_per_atom": 26, "band_gap_eV": 2.84, "band_gap_with_spin_orbit_eV": 2.76, "magnetic_order": "none"}, "run_times": {"this_property": ["HSE06 single point with band energies, 2 runs (6 atoms): 5 s (16 k-points, bands at 2 k-points) and 11 s (48 k-points, bands at 3 k-points) on 16 vCPUs (AMD EPYC).", "HSE06+SOC single point with band energies (6 atoms, 16 k-points, bands at 2 k-points): 35 s on 16 vCPUs (AMD EPYC).", "Together these used 14 vCPU-minutes."]}}